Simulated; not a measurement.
{"formula": "SrAg2V4O12", "space_group": "P4/nbm", "property": "core-level shift in X-ray photoemission", "of": {"line": "Sr 3d", "reference": "strontium, in space group 225"}, "method": {"name": "r²SCAN without spin–orbit coupling, with a core electron taken out of one atom in a supercell of 76 atoms, and the valence electrons relaxed (ΔSCF). Our own script subtracts the reference crystal's result", "program": "VASP 6.6.1, with our DFT code and pydefect 0.10.1 for a charged supercell's images", "known_error": "In our tests on 16 lines of oxides with a gap, 11 shifts were 0.4 to 1.5 eV above the measured ones, by 1.1 on average, and the others, which were Ti's and those of the narrow-gap Bi₂O₂Se, were up to 0.8 below them."}, "notes": ["The hole leaves the supercell charged. The screening part includes a correction of +0.44 eV for its periodic images, with the electrons' permittivity of 4.5 that our DFT code gives in r²SCAN.", "Counted from the valence band's top, as the known error's measurements of such crystals are too, a shift tells as much of that top as of the atom's charge. Counted from the Fermi level, as most spectra are, the line would lie higher by up to that top's real distance from the conduction band. The top is r²SCAN's, whose error differs between kinds of state, so a small shift between two crystals with unlike tops may be the functional's.", "A positive shift is a higher binding energy than the reference's. The initial-state part is from the level's depth in the ground state, and the screening part is positive where the hole is screened less well than in the reference. Satellites, vibrations and surfaces are left out.", "The level's depth is from the crystal's own cell, and the screening part from two runs of the supercell with the same settings, with the hole and without. There the hole's atom is a species of its own, and the others may have softer PAW files.", "The reference was calculated at its measured structure.", "The remaining notes are on the crystal's structure and ground state.", "r²SCAN puts Cu's and Ag's filled d levels too high, so such a compound's gap is typically 0.8 to 1.5 eV too narrow, and can close."], "values": {"binding_energy_from_the_valence_band_top_eV": 131.42, "binding_energy_shift_eV": -2.78, "initial_state_part_eV": -4.56, "screening_part_eV": 1.78, "counted_from": "the valence band's top", "reference_counted_from": "the Fermi level"}, "structure": {"origin_choice": 2, "cell": {"a": 10.543, "c": 4.976}, "sites": [["Ag", "4e", 0, 0, 0], ["Sr", "2a", 0.25, 0.25, 0], ["V", "8l", 0.5332, 0.25, 0.5], ["O", "8m", 0.1336, 0.8664, 0.3458], ["O", "16n", 0.0529, 0.1796, 0.2652]], "relaxed_in": "r²SCAN", "starting_structure": "a calculated one from the Materials Project"}, "ground_state": {"method": "r²SCAN", "program": "our DFT code", "energy_above_hull_meV_per_atom": 0, "magnetic_order": "none"}, "run_times": {"this_property": ["Our DFT code, r²SCAN DFPT permittivity and Born charges with their ground state (38 atoms, 32 k-points, further k-points of its own for the field's response): 46 s on 16 vCPUs (AMD EPYC).", "pydefect, image-charge correction: 2 s on 4 vCPUs (AMD EPYC).", "Its runs, timed or not, include those on its reference."]}}